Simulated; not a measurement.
{"material": "amorphous B₅₇N₃₁H₁₂ at 2.640 g/cm³", "nominal_atomic_percent": {"B": 57.0, "H": 12.0, "N": 31.0}, "how_its_cells_were_made": "Learned potentials (NEPs) cooled 6 melts of about 108 atoms (starting temperature 3800 to 4000 K) at 8.8 to 34 K/ps, at the stated density. Of several coolings of each, the amorphous one of lowest energy was annealed by the learned potential PET-MAD. The amorphous ones were 4 from NEP89. VASP, in r²SCAN+rVV10 without spin, then relaxed each glass's atoms at 0 K. Springs hindered gas molecules from forming while it was hot. The density is an input. So fast a quench leaves far more dangling bonds than a real film has, and the composition may really crystallise or unmix.", "cell": "Number 4 of 4. One cell's values scatter about the glass's.", "atoms_in_the_cell": {"B": 62, "H": 13, "N": 33}, "structure": {"method": "A learned potential's quench, last relaxed in r²SCAN+rVV10 by our DFT code.", "cubic_cell_side_angstrom": 8.965, "positions_angstrom": {"B": [[0.04, 0.69, 1.75], [8.76, 3.41, 1.69], [4.3, 0.08, 7.04], [5.98, 2.65, 7.25], [4.17, 8.41, 0.86], [7.26, 8.84, 3.4], [1.73, 6.16, 7.78], [7.75, 1.11, 0.59], [5.27, 6.17, 1.64], [5.6, 8.66, 5.99], [0.25, 6.9, 0.63], [1.36, 8.39, 6.64], [3.61, 6.58, 3.43], [0.81, 8.38, 4.08], [2.93, 2.08, 3.87], [8.19, 3.95, 5.4], [5.29, 2.46, 5.55], [1.4, 3.93, 4.38], [4.72, 0.52, 8.65], [1.87, 8.47, 0.15], [4.47, 1.03, 5.66], [4.72, 0.45, 3.25], [7.71, 5.49, 1.88], [1.4, 1.6, 7.91], [4.49, 6.35, 8.23], [1.04, 3.95, 6.81], [8.13, 2.41, 4.7], [2.43, 8.4, 2.56], [4.56, 2.82, 2.29], [2.55, 4.03, 2.32], [7.54, 8.94, 8.32], [4.77, 7.36, 5.38], [7.16, 5.18, 4.76], [5.56, 4.94, 3.97], [0.91, 6.16, 5.48], [8.52, 4.22, 8.25], [1.73, 3.95, 0.11], [5.48, 2.03, 8.83], [5.67, 5.42, 5.63], [6.9, 1.8, 5.93], [1.12, 6.09, 2.88], [2.79, 6.28, 1.09], [7.93, 6.54, 4.21], [4.35, 1.77, 7.37], [1.01, 1.7, 5.39], [4.58, 4.11, 5.21], [8.92, 1.72, 3.52], [4.23, 4.12, 0.36], [6.48, 2.03, 4.21], [7.21, 0.25, 6.62], [7.06, 3.81, 3.65], [6.04, 6.95, 6.39], [2.69, 8.64, 4.43], [5.89, 8.47, 7.81], [7.01, 4.71, 6.58], [7.46, 1.79, 7.6], [8.49, 2.98, 7.03], [5.34, 3.25, 3.78], [5.35, 4.2, 6.83], [6.24, 0.33, 0.45], [6.98, 6.34, 8.66], [1.81, 1.79, 1.55]], "H": [[3.57, 6.7, 7.51], [3.07, 8.53, 0.08], [3.42, 4.39, 5.21], [3.44, 2.51, 7.33], [8.58, 7.23, 7.71], [6.14, 8.49, 1.32], [7.66, 2.3, 0.63], [8.1, 8.63, 6.07], [3.52, 4.68, 7.6], [3.02, 2.12, 8.95], [3.35, 8.35, 7.02], [7.19, 7.04, 6.12], [6.1, 7.19, 3.64]], "N": [[2.44, 6.82, 2.48], [3.05, 2.6, 2.48], [6.57, 5.99, 1.13], [3.5, 7.31, 4.67], [1.3, 6.91, 6.62], [2.03, 2.35, 0.13], [7.59, 5.19, 7.85], [8.19, 7.44, 8.63], [0.78, 4.66, 5.51], [1.68, 6.88, 0.14], [1.55, 0.21, 1.49], [1.87, 2.58, 4.58], [1.4, 0.19, 7.87], [1.38, 0.12, 5.33], [1.64, 4.65, 3.18], [1.85, 4.7, 7.76], [4.2, 6.79, 0.71], [8.73, 0.23, 3.28], [4.48, 4.77, 8.01], [0.98, 2.4, 6.76], [0.32, 4.03, 0.51], [2.92, 4.65, 1.04], [3.66, 0.86, 4.35], [3.92, 8.8, 2.26], [7.07, 7.48, 3.63], [8.96, 6.29, 1.86], [0.5, 6.85, 4.23], [7.76, 4.12, 2.4], [6.16, 0.8, 3.39], [4.93, 3.04, 0.89], [5.83, 6.95, 7.88], [4.81, 5.86, 2.98], [0.51, 2.2, 2.23]]}}, "density": {"method": "It's an input.", "g_per_cm3": 2.64}, "pressure": {"method": "The static pressure at that density, in r²SCAN+rVV10 by our DFT code.", "known_error": "It was within 1.5 GPa of VASP's in 19 films. It depends on the quench, and isn't a prediction of a deposited film's stress.", "gpa": 4.6}, "thermal_conductivity": {"method": "Calculated by the harmonic theory of Allen and Feldman, in r²SCAN+rVV10 without spin, by our plane-wave PAW DFT code. That relaxed the cell's atoms again at its volume, to 0.003 eV/Å, and found its force constants by perturbation theory, at 500 eV and the k-point (¼, ¼, ¼). They were interpolated to 4×4×4 wavevectors, with the long-ranged forces of the Born charges. A mode's diffusivity sums its couplings to the others by the heat flux, and we gave that sum's delta function a Gaussian's standard deviation of 2.4 meV, which is four spacings of the lower half of the modes. The modes have Bose–Einstein statistics, and the structure is frozen at every temperature. Anharmonicity, the long free paths of sound waves, any electrons' heat and a film's interfaces are left out.", "known_error": "It failed its check, and can read far too low. For 17 films of silicon nitride, silicon and carbon at room temperature, it gave a median 0.7 of the measured value, and 0.4 to 1.0 for eight in ten. It told them apart no better than one constant does. Hydrogenated silicon came out at a third of the measured value, and a bulk diamond-like carbon at under a tenth. Three carbon films read 0.8 to 1.5 at room temperature, and 0.4 to 0.9 at 100 K.", "cautions": ["Some of these results are doubtful; see the notes after them."], "at_300_k_w_per_m_k": 1.85, "along_x_y_and_z_at_300_k_w_per_m_k": [1.45, 2.09, 2.0], "by_temperature_w_per_m_k": {"100 K": 0.457, "150 K": 0.848, "200 K": 1.23, "250 K": 1.57, "300 K": 1.85, "400 K": 2.26, "500 K": 2.52, "600 K": 2.69}, "notes_on_the_results": {"cautions": ["In this cell, halving or doubling the Gaussian changes the value at 300 K by 11%.", "In this cell, halving or doubling the Gaussian changes the value at 100 K by 33%."]}}, "dielectric_response": {"method": "Perturbation theory in r²SCAN+rVV10 by our DFT code, on a shifted 2×2×2 mesh, with the ions' part from the harmonic modes at Γ. One soft mode can dominate that part in a cell.", "known_error": "These weren't checked against measurements, and defect levels in a quenched cell's gap can inflate them. In 16 cells the electronic constant was a median 7% above that of a method in VASP, and the static one 11%.", "electronic_dielectric_constant": 7.92, "static_dielectric_constant": 11.9, "mean_born_charges_e": {"B": 1.27, "H": -0.14, "N": -2.32}}, "notes_on_the_results": {"remarks": ["2 of the 6 melts ended with crystallites or stacked layers, and are left out."]}, "run_times": ["r²SCAN+rVV10 relaxation, perturbation theory with a field and Allen–Feldman sums in our DFT code (108 atoms): 440 s on 16 vCPUs (AMD EPYC)."]}